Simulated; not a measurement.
{"formula": "P3N5", "space_group": "Imm2", "property": "phonon spectrum", "method": {"name": "harmonic phonons by finite displacements in r²SCAN", "program": "The DFT code for the forces and phonopy 4.13 for the interpolation, with our own scripts for the force constants and sums", "known_error": "In our tests of r²SCAN on insulators without moments, the highest optical frequency at Γ, without any longitudinal shift, was typically 1.3% from the measured one (91 crystals) and the entropy at 298 K 1.2% (62), with nine in ten within about 6 and 4%, but one soft polar mode was 30% too low."}, "notes": ["The force constants are from frozen waves at 12 distinct wavevectors, on a superlattice that is at least 10 Å across.", "The LO–TO splitting is from Born charges and ε∞ found by perturbation theory with r²SCAN.", "The optical frequencies at Γ are without the shift of the longitudinal modes.", "The sums over the modes are given whether or not the crystal survives to each temperature, and leave out anharmonicity and thermal expansion.", "An instability between the calculated wavevectors could be missed, as could a weak one to a uniform strain.", "The Debye temperature is that of a Debye spectrum with the same mean frequency, and can lie far from the usual one, which rests on the sound waves.", "The dispersion's lines are in the reciprocal axes of the conventional cell, and run from Γ up to the wave that doubles the primitive cell. A point with * is interpolated, which is least sure for the lowest branches, and can make a real mode imaginary. At ζ = 0 the longitudinal modes have their shift for that direction.", "Wavevectors q are in the reciprocal axes of the conventional cell. After ≡ comes the shortest equivalent one.", "The remaining notes are on the crystal's structure and ground state.", "The measured crystal that matches it was made under high pressure, and may be only metastable at normal pressure.", "A real form can lie above another if it is made at high pressure or temperature. DFT can also misrank two forms, as r²SCAN puts rutile above anatase, and hcp Co above bcc.", "The gap in r²SCAN is typically 20 to 30% too narrow, by our tests."], "structure": {"cell": {"a": 2.616, "b": 12.933, "c": 4.433}, "sites": [["P", "2a", 0, 0, 0], ["P", "4d", 0, 0.3176, 0.1532], ["N", "2b", 0, 0.5, 0.6971], ["N", "4d", 0, 0.1039, 0.7769], ["N", "4d", 0, 0.2249, 0.427]], "relaxed_in": "r²SCAN", "starting_structure": "a measured one from the Crystallography Open Database"}, "values": {"has_imaginary_modes": false, "highest_frequency_cm-1": 1297, "optical_frequencies_at_gamma_cm-1": [250, 263, 290, 321, 418, 458, 513, 536, 605, 627, 659, 683, 701, 767, 821, 899, 941, 1008, 1162, 1166, 1194], "highest_longitudinal_frequency_at_gamma_cm-1": 1297, "frequencies_at_zone_boundary_cm-1": {"q = (0, 0, 1) ≡ (0, 1, 0)": [79, 134, 155, 179, 236, 305, 315, 359, 498, 518, 597, 622, 632, 643, 704, 719, 750, 829, 903, 1008, 1119, 1167, 1177, 1194], "q = (0, 1/2, 1/2)": [123, 154, 162, 255, 300, 311, 336, 410, 436, 484, 513, 621, 631, 654, 692, 717, 787, 799, 933, 962, 1058, 1171, 1183, 1194], "q = (1/2, 1/2, 0)": [318, 330, 366, 396, 412, 433, 433, 452, 457, 475, 481, 489, 737, 742, 807, 807, 847, 859, 916, 925, 1039, 1120, 1126, 1225], "q = (1/2, 0, 1/2)": [320, 328, 341, 378, 388, 438, 442, 449, 452, 475, 492, 500, 749, 777, 801, 836, 854, 861, 864, 889, 1031, 1122, 1128, 1218]}, "dispersion_cm-1": {"(ζ, 0, 0)": {"ζ = 0": [0, 0, 0, 250, 265, 290, 321, 418, 458, 513, 536, 605, 627, 660, 683, 701, 821, 899, 941, 994, 1008, 1162, 1166, 1297], "ζ = 1/4*": [190, 193, 293, 300, 391, 408, 442, 468, 472, 518, 531, 577, 600, 648, 761, 770, 846, 895, 904, 936, 1012, 1128, 1149, 1287], "ζ = 1/2": [315, 338, 356, 405, 407, 433, 434, 452, 457, 475, 483, 487, 738, 742, 802, 813, 845, 859, 917, 924, 1039, 1120, 1126, 1225], "ζ = 3/4*": [203, 244, 267, 309, 323, 432, 436, 490, 491, 524, 526, 555, 604, 655, 744, 777, 851, 854, 908, 976, 1006, 1126, 1154, 1276], "ζ = 1": [79, 134, 155, 179, 236, 305, 315, 359, 498, 518, 597, 622, 632, 643, 704, 719, 750, 829, 903, 1008, 1119, 1167, 1177, 1194]}, "(0, ζ, 0)": {"ζ = 0": [0, 0, 0, 250, 263, 292, 321, 418, 464, 536, 576, 605, 627, 659, 686, 740, 767, 821, 899, 1008, 1120, 1162, 1181, 1194], "ζ = 1/4*": [30, 35, 58, 248, 249, 291, 330, 402, 475, 529, 582, 608, 626, 658, 688, 738, 764, 822, 900, 1008, 1120, 1163, 1180, 1194], "ζ = 1/2": [55, 71, 113, 218, 247, 290, 345, 372, 492, 517, 591, 615, 624, 655, 693, 732, 758, 825, 901, 1008, 1120, 1164, 1179, 1194], "ζ = 3/4*": [73, 106, 158, 183, 241, 293, 339, 355, 499, 515, 596, 623, 625, 649, 699, 725, 752, 828, 902, 1008, 1119, 1166, 1178, 1194], "ζ = 1": [79, 134, 155, 179, 236, 305, 315, 359, 498, 518, 597, 622, 632, 643, 704, 719, 750, 829, 903, 1008, 1119, 1167, 1177, 1194]}, "(0, 0, ζ)": {"ζ = 0": [0, 0, 0, 250, 263, 290, 321, 421, 458, 513, 573, 605, 659, 681, 683, 701, 767, 821, 916, 941, 1115, 1166, 1175, 1194], "ζ = 1/4*": [57, 95, 121, 275, 285, 299, 305, 404, 453, 510, 561, 612, 634, 663, 678, 724, 774, 810, 925, 947, 1086, 1164, 1185, 1194], "ζ = 1/2": [123, 154, 168, 255, 285, 311, 349, 408, 439, 466, 529, 621, 626, 654, 693, 717, 787, 799, 933, 961, 1059, 1173, 1181, 1194], "ζ = 3/4*": [128, 159, 161, 181, 271, 325, 334, 348, 470, 506, 558, 628, 632, 643, 700, 718, 762, 823, 915, 984, 1076, 1176, 1184, 1194], "ζ = 1": [79, 134, 155, 179, 236, 305, 315, 359, 498, 518, 597, 622, 632, 643, 704, 719, 750, 829, 903, 1008, 1119, 1167, 1177, 1194]}}, "density_of_states": {"bin_width_cm-1": 100, "percent_of_modes": [1, 4, 7, 14, 15, 9, 8, 7, 12, 8, 3, 9, 4]}, "mean_frequency_cm-1": 650, "mean_frequency_by_element_cm-1": {"P": 558, "N": 705}, "debye_temperature_of_the_mean_frequency_K": 1248, "widest_gap_cm-1": 8, "branch_groups": [{"branches": 23, "range_cm-1": [0, 1186], "kinetic_energy_percent": {"N": 62, "P": 38}}, {"branches": 1, "range_cm-1": [1194, 1297], "kinetic_energy_percent": {"N": 76, "P": 24}}], "zero_point_energy_meV_per_atom": 120.9, "vibrational_free_energy_meV_per_atom": {"50 K": 121, "100 K": 121, "200 K": 118, "298 K": 112, "600 K": 67, "1000 K": -40}, "vibrational_entropy_J_per_K_mol_atoms": {"50 K": 0.2, "100 K": 1.0, "200 K": 4.3, "298 K": 8.3, "600 K": 19.9, "1000 K": 31.0}, "isochoric_heat_capacity_J_per_K_mol_atoms": {"50 K": 0.4, "100 K": 2.3, "200 K": 7.9, "298 K": 12.6, "600 K": 20.0, "1000 K": 22.9}, "isochoric_specific_heat_at_298_K_J_per_g_K": 0.619, "mean_on_site_force_constant_N_per_m": {"P": 694, "N": 494}, "rms_displacement_along_one_axis_at_298_K_Å": {"P": 0.051, "N": 0.063}, "rms_displacement_along_one_axis_at_0_K_Å": {"P": 0.036, "N": 0.048}, "rms_displacement_by_axis_at_298_K_Å": {"P": {"a": 0.042, "b": 0.055, "c": 0.054}, "N": {"a": 0.05, "b": 0.07, "c": 0.067}}}, "measured": ["Measured on P3N5 (phase not stated): heat capacity 36 cal/(mol K) (298 K).", "Measured on P3N5 (phase not stated): heat capacity 36 cal/(mol K), or 18.8 J/(K·mol of atoms) (298 K).", "Measured on P3N5 (monoclinic): heat capacity 149 J/(mol K) (298.15 K)."], "ground_state": {"method": "r²SCAN", "program": "dft", "energy_above_hull_meV_per_atom": 88, "magnetic_order": "none"}, "notes_on_the_results": {"notes": ["The zone's boundary is listed only where a wave doubles the cell. The softest mode there has 54% of its kinetic energy on P and 46% on N. N moves furthest.", "The remaining notes are on the crystal's structure and ground state.", "The crystal lies 88 meV per atom above another structure of this formula, one from the Materials Project in space group C2/c."]}, "run_times": {"this_property": ["r²SCAN single point, 66 runs: from 10 s (8 atoms, 256 k-points) to 23 s (16 atoms, 128 k-points) on 4 vCPUs (AMD EPYC), summing to 19 min.", "r²SCAN single point, 80 runs (32 atoms, 64 k-points): 9 to 15 s each on 16 vCPUs (AMD EPYC), summing to 16 min.", "r²SCAN DFPT permittivity and Born charges with their ground state (8 atoms, 135 k-points, further k-points of its own for the field's response): 15 s on 4 vCPUs (AMD EPYC).", "phonopy, phonon spectrum and thermal properties from given force constants (8 atoms): 4 s on 4 vCPUs (AMD EPYC).", "phonopy, phonon density of states from given force constants (8 atoms): 3 s on 4 vCPUs (AMD EPYC).", "phonopy, phonon dispersion from given force constants (8 atoms): 1 s on 4 vCPUs (AMD EPYC).", "Together these used 5.5 vCPU-hours."]}}